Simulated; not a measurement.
{"formula": "CsCoF4", "space_group": "P-1", "property": "Bader charges", "method": {"name": "r²SCAN+U (U = 2.3 eV on Co), with Bader's analysis of the density", "program": "our DFT code", "known_error": "In our tests on over 100 crystals, our DFT code's and VASP's mean charges of an element differed by 0.01 e in the median, and by about 0.3 e at most, in perchlorates, where our DFT code's match a calculation with all the electrons."}, "notes": ["Sites are numbered by element in the order of the structure's list, and are given only where an element's atoms differ by 0.05 e or more.", "A Bader charge is not an oxidation state: in a salt it's usually smaller, and in an alloy it also counts how the atoms share the space.", "Our own script averages the atoms' charges, and gives any maximum of the density on a bond between two like atoms of a non-metal or metalloid to those atoms.", "The remaining notes are on the crystal's structure and ground state.", "In our tests on five chlorides and bromides, the gap in r²SCAN with a U was up to 1.5 eV too narrow. We have tested no fluoride, whose gap may be several eV too narrow.", "r²SCAN+U can choose the wrong magnetic order, or give one to a crystal that really has none."], "caution": "The crystal's structure or ground state is in some doubt; see the notes after the results.", "values": {"mean_charges_e": {"Cs": 0.94, "Co": 1.96, "F": -0.73}, "charges_of_unlike_sites_e": {"F1": -0.74, "F2": -0.69, "F3": -0.73, "F4": -0.74}, "mean_basin_volumes_Å3": {"Cs": 35.3, "Co": 7.3, "F": 15.3}}, "structure": {"cell": {"a": 5.06, "b": 6.771, "c": 7.302, "alpha": 112.76, "beta": 109.62, "gamma": 91.15}, "sites": [["Cs", "2i", 0.0578, 0.1739, 0.3415], ["Co", "2i", 0.3109, 0.604, 0.1256], ["F", "2i", 0.0531, 0.3081, 0.9774], ["F", "2i", 0.3059, 0.6163, 0.3749], ["F", "2i", 0.3386, 0.5343, 0.8498], ["F", "2i", 0.4832, 0.1151, 0.7541]], "relaxed_in": "r²SCAN+U (U = 2.3 eV on Co)", "starting_structure": "a calculated one from the Alexandria database"}, "ground_state": {"method": "r²SCAN+U", "program": "our DFT code", "energy_above_hull_meV_per_atom": 31, "magnetic_order": "antiferromagnetic"}, "notes_on_the_results": {"notes": ["The basins leave out 3% of the cell, where the density is under 0.001 electrons per bohr³.", "The remaining notes are on the crystal's structure and ground state.", "The crystal lies 31 meV per atom above another structure of this formula, one from the Materials Project in space group I4/mcm."]}, "run_times": {"this_property": ["Our DFT code, r²SCAN+U single point with Bader charges (24 atoms, 90 k-points, spin-polarised): 1.9 min on 16 vCPUs (Intel Xeon)."]}}